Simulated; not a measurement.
{"formula": "Co2GaAl", "space_group": "Fm-3m", "property": "magnetocrystalline anisotropy and orbital moments", "method": {"name": "r²SCAN with spin–orbit coupling, in the projected form, by second variation, summed by tetrahedra", "program": "dft", "known_error": "On 20 ferromagnetic metals in our tests, given their measured structures and orders, it had the measured easy direction for 16 and the anisotropy constant within a factor of two for 10, but another order can reverse its sign. r²SCAN has no unique form for spins that can tilt. On 60 random magnets with small cells, in the DFT code but with smearing, older PAW data and coarser k-meshes, the spin–orbit part in its multicollinear form, which we trust less, differed from the projected form's by a median of 21%, and had the other sign for 6. In the projected form, second variation came within 10% of self-consistent runs for 56 of the 58 of those that had both."}, "notes": ["The anisotropy is for 0 K, and includes the dipolar energy. We haven't tested the orbital moments against measurements.", "The remaining notes are on the crystal's structure and ground state.", "r²SCAN puts the magnetic metals Cr, Fe and Co too low in energy beside many of their compounds, so one that has been made can seem unstable, most of all where that element is among its competing phases.", "r²SCAN can give a metal moments that are too large, or that the real one lacks, and can choose the wrong order."], "caution": "The crystal's structure or ground state is in some doubt; see the notes after the results.", "values": {"anisotropy_constant_MJ_per_m3": 0.17, "anisotropy_energy_meV_per_magnetic_atom": 0.024, "easy_axis": "c", "direction_is_clear_of_the_k_point_error": true, "orbital_moments_μB": {"spins along c": {"Co": 0.026}, "spins along a": {"Co": 0.034}}}, "structure": {"cell": {"a": 5.69}, "sites": [["Co", "8c", 0.25, 0.25, 0.25], ["Ga", "4a", 0, 0, 0], ["Al", "4b", 0.5, 0.5, 0.5]], "relaxed_in": "r²SCAN", "starting_structure": "a calculated one from the Alexandria database"}, "ground_state": {"method": "r²SCAN", "program": "dft", "energy_above_hull_meV_per_atom": 2, "magnetic_order": "antiferromagnetic"}, "notes_on_the_results": {"notes": ["In the calculated order, spins are opposed in 2/3 of the Co–Co pairs at 2.85 Å and in 2/3 at 4.02 Å. The real crystal's pattern can be another.", "Spin–orbit coupling is added to the collinear state by second variation. In r²SCAN the spin moments within atomic spheres are Co ±0.73 μB.", "The easy axis is c. Spins at right angles to it, along a, cost 0.0238 meV per magnetic atom more, so K = 0.166 MJ/m³, to within about 0.005 from the k-points and how they are summed. The order has less symmetry than the crystal, and this is for the domain whose spins are reversed by the shortest step along [011] and kept by that along [110].", "In meV per magnetic atom, the energy along a less that along c is made of +0.0213 from spin–orbit coupling in second variation with smearing, −0.0012 from removing the smearing and +0.0037 from the dipolar fields between the atoms (without a sample's shape). Half the change in each element's spin–orbit energy is Co +0.0196, Ga +0.0017, Al −0.0001. That splits what two elements cause together equally between them, and would add up to the first part if second order were exact.", "Orbital moments are means over a site's atoms, projected on orthogonalised (Löwdin) atomic orbitals, in second variation, and positive where parallel to the atom's spin.", "The dipolar part is summed over the spin density of the run without spin–orbit coupling. It leaves out each atom's field on itself, taking an atom to be all the points that lie nearest to it. With touching spheres as the atoms, it would be +0.0030 meV per magnetic atom, in place of +0.0037.", "In its projected form, r²SCAN sees the spin density only along the direction that is being tested, so a tilt of the spins away from that direction has no exchange field.", "The finest k-mesh has 4,000 points. The directions' energies are summed on it by tetrahedra, which have no smearing but converge more slowly with the k-mesh. The density, the spin and orbital moments and the elements' shares have a Gaussian smearing of 0.1 eV. The PAW data and the cutoff, of 561 eV, are the defaults of the DFT code.", "The remaining notes are on the crystal's structure and ground state.", "In its magnetic order, a distortion strains the crystal by up to 2.2%, which is averaged out in the structure that is given."]}, "run_times": {"this_property": ["r²SCAN single point (8 atoms, 500 k-points, spin-polarised): 19 s on 4 vCPUs (Intel Xeon).", "NumPy and SciPy, dipolar sum over the spin density: 4 s on 4 vCPUs (Intel Xeon).", "r²SCAN single point with force-theorem magnetic anisotropy, continued from the converged state (8 atoms, 500 k-points, 4,000-point k-mesh for the non-self-consistent bands, spin-polarised): 3.7 min on 4 vCPUs (Intel Xeon).", "Together these used 16 vCPU-minutes."]}}